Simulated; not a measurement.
{"formula": "TaMo3", "space_group": "Imma", "property": "Bader charges", "method": {"name": "r²SCAN, with Bader's analysis of the density", "program": "our DFT code", "known_error": "In our tests on over 100 crystals, our DFT code's and VASP's mean charges of an element differed by 0.01 e in the median, and by about 0.3 e at most, in perchlorates, where our DFT code's match a calculation with all the electrons."}, "notes": ["Sites are numbered by element in the order of the structure's list, and are given only where an element's atoms differ by 0.05 e or more.", "A Bader charge is not an oxidation state: in a salt it's usually smaller, and in an alloy it also counts how the atoms share the space.", "Our own script averages the atoms' charges, and gives any maximum of the density on a bond between two like atoms of a non-metal or metalloid to those atoms.", "Electrons between the atoms, as in an electride, count as an atom's unless the density has a maximum there.", "The values leave out spin–orbit coupling."], "structure": {"cell": {"a": 3.18, "b": 4.5, "c": 18.056}, "sites": [["Ta", "4e", 0, 0.25, 0.0626], ["Mo", "4e", 0, 0.25, 0.3093], ["Mo", "4e", 0, 0.25, 0.5658], ["Mo", "4e", 0, 0.25, 0.8126]], "relaxed_in": "r²SCAN", "starting_structure": "a calculated one from the Alexandria database"}, "values": {"mean_charges_e": {"Ta": 0.61, "Mo": -0.2}, "charges_of_unlike_sites_e": {"Mo1": -0.14, "Mo2": -0.44, "Mo3": -0.02}, "mean_basin_volumes_Å3": {"Ta": 15.2, "Mo": 16.4}}, "ground_state": {"method": "r²SCAN", "program": "our DFT code", "energy_above_hull_meV_per_atom": 1, "magnetic_order": "none"}, "run_times": {"this_property": ["Our DFT code, r²SCAN single point with Bader charges (8 atoms, 640 k-points): 62 s on 4 vCPUs (Intel Xeon)."]}}